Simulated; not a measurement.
{"formula": "Ba3Sc2Bi4", "space_group": "C2/m", "property": "band gap under pressure", "method": {"name": "r²SCAN+rVV10, from cells of slightly less and more volume with the shape and atoms relaxed, at 0 K", "program": "dft", "known_error": "In our tests of r²SCAN on nine mostly stiff crystals without moments, the gap's dE/d ln V was on average 1.0 eV from the measured one and its dE/dP 7 meV per GPa, though a soft crystal's error per GPa can be many times that."}, "notes": ["The remaining notes are on the crystal's structure and ground state.", "The ground state's two gaps alone don't show whether spin–orbit coupling has inverted the bands.", "Without spin–orbit coupling, the gap in r²SCAN+rVV10 of a compound of Pb, Bi or Po can be far wider than the real one, as it is in PbTe and Bi₂Te₃.", "With spin–orbit coupling a gap in r²SCAN+rVV10 is usually too narrow, unless the bands are inverted, so it needn't be nearer the real one than the gap without."], "caution": "Some of these results are doubtful; see the notes after them.", "values": {"gap_slope_with_pressure_meV_per_GPa": -62.3, "gap_slope_with_log_volume_eV": 1.67, "least_direct_gap_slope_with_log_volume_eV": 1.5, "hydrostatic_bulk_modulus_GPa": 26.8}, "structure": {"cell": {"a": 15.632, "b": 4.926, "c": 10.697, "beta": 122.13}, "sites": [["Ba", "2a", 0, 0, 0], ["Ba", "4i", 0.3682, 0, 0.2673], ["Sc", "4i", 0.3153, 0, 0.6431], ["Bi", "4i", 0.0971, 0, 0.407], ["Bi", "4i", 0.3191, 0, 0.9072]], "relaxed_in": "r²SCAN+rVV10", "starting_structure": "a calculated one from the Alexandria database"}, "ground_state": {"method": "r²SCAN+rVV10", "program": "dft", "energy_above_hull_meV_per_atom": 55, "band_gap_eV": 0.52, "band_gap_with_spin_orbit_eV": 0.24, "magnetic_order": "none"}, "notes_on_the_results": {"notes": ["With 2% less and more volume (steps of 0.02 in ln V), and the shape and atoms relaxed, the pressure changes by +0.56 and −0.51 GPa, which is a bulk modulus of 26.8 GPa. Each 1% of volume changes a by 0.43%, b by 0.25% and c by 0.38%, and the angles too.", "The r²SCAN+rVV10 gap changes by −33 meV when squeezed and by +33 meV when stretched, so dE/d ln V is 1.67 eV and dE/dP is −62.3 meV per GPa.", "The least direct gap changes by −30 meV when squeezed and by +30 meV when stretched, so its dE/d ln V is 1.50 eV and its dE/dP is −56.1 meV per GPa.", "Spin–orbit coupling more than halves the gap in r²SCAN+rVV10, so these values, which leave it out, may be far off."]}, "run_times": {"this_property": ["r²SCAN+rVV10 relaxation in a fixed cell, 7 runs (9 atoms, 120 k-points): from 11 s (1 step) to 35 s (5 steps) on 16 vCPUs (AMD EPYC), summing to 2.4 min.", "r²SCAN+rVV10 single point with band energies, 3 runs (9 atoms, 81 k-points, bands at 42 k-points): 9 to 10 s each on 16 vCPUs, summing to 28 s.", "Together these used 45 vCPU-minutes."]}}